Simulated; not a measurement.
{"material": "amorphous Ga₂Si₂O₇ on Ge", "family": "amorphous insulators on silicon, germanium and other cubic channels", "design": {"channel": "Ge", "host": "Ga", "guest": "Si", "share": 0.5, "nitrogen": 0}, "what": "one cell of amorphous Ga₂Si₂O₇", "formula": "Ga22O77Si22", "method": "Quenched from the melt with the learned potential PET-MAD, which also gave the vibrations, and relaxed with its cell in r²SCAN (our DFT code). The gap with vibrations is from one snapshot, so its difference from the gap at rest is noisy. A gap is at Γ. It passes over one filled level for every 20 anions, and up to as many empty ones that are spread over fewer than ten atoms. The optical permittivity is from r²SCAN in VASP.", "check_against_measurements": {"summary": "This method failed its check, against internal photoemission from one group on 12 channels and photoemission from seven groups on silicon. Between channels, a change in the insulator's conduction edge over the channel's valence edge was 0.68 eV off (root mean square), where 0.5 was allowed and predicting no change gives 0.70. A change of insulator was 0.69 eV off for electrons, against 0.64, and 0.87 for holes, against 0.92. Without silica, both were about twice as far off as predicting no change. Against internal photoemission, the conduction edges of insulators other than silica lay 0.5 eV too low on silicon, on average, and 0.5 eV too high on germanium. Barriers for holes were 0.7 eV too high on average, and Al₂O₃'s and HfO₂'s on silicon 0.9 to 2.3 eV too high. Nine of the alloy channels weren't compared, SiGe among them. The channel's gap, which the barrier for electrons subtracts, is unchecked, as are the density, the permittivity and the bonds.", "properties": {}}, "caveats": ["By our own rule, a cell is partly crystallised if its cations' strongest Bragg peak is over half a perfect crystal's. Glassy ones have 0.15 to 0.4 of it, and some lie between.", "The hybrid's gaps of these glasses can miss those of real films by about 2 eV either way. Silica's is 9.9 eV against a measured 8.9 (Afanas'ev and Stesmans, 2000)."], "quench_ps": 13.8, "partly_crystallised": false, "density_g_cm3": 3.045, "optical_permittivity_zz": 2.395, "gap_ev": {"r2scan": 3.732, "hse06": 4.917, "dielectric_dependent_pbe0": 7.43, "dielectric_dependent_pbe0_with_vibrations": 6.958}, "cations": {"Ga": {"anions_around": 4.227, "median_bond_angstrom": 1.875}, "Si": {"anions_around": 4.0, "median_bond_angstrom": 1.616}}, "largest_force_left_ev_angstrom": 0.018, "structure_from_learned_potential": {"lattice_angstrom": [[12.26, 0.0, 0.0], [0.0, 12.26, 0.0], [0.0, 0.0, 12.26]], "sites_fractional": [["O", 0.8692, 0.1608, 0.0088], ["O", 0.7583, 0.1718, 0.7834], ["O", 0.5705, 0.0355, 0.7146], ["Si", 0.1331, 0.381, 0.7238], ["Si", 0.5244, 0.494, 0.139], ["Si", 0.6973, 0.2727, 0.8345], ["Ga", 0.896, 0.4502, 0.8254], ["O", 0.5865, 0.5504, 0.2388], ["O", 0.3494, 0.5883, 0.545], ["O", 0.7958, 0.939, 0.752], ["Si", 0.3501, 0.3342, 0.2592], ["Ga", 0.018, 0.6855, 0.3948], ["O", 0.0738, 0.1458, 0.8875], ["Si", 0.9116, 0.6008, 0.0198], ["O", 0.7775, 0.3719, 0.885], ["O", 0.1059, 0.8182, 0.0315], ["Ga", 0.327, 0.4698, 0.0299], ["O", 0.2332, 0.3468, 0.7995], ["Ga", 0.0679, 0.6466, 0.7471], ["O", 0.3167, 0.2228, 0.1972], ["O", 0.9473, 0.0043, 0.3921], ["Ga", 0.9915, 0.2345, 0.9802], ["Ga", 0.3921, 0.2519, 0.4926], ["O", 0.5026, 0.1687, 0.5661], ["Ga", 0.1252, 0.5493, 0.2319], ["O", 0.4068, 0.22, 0.7839], ["Ga", 0.2545, 0.8851, 0.05], ["O", 0.8344, 0.5054, 0.0816], ["O", 0.2274, 0.3853, 0.2743], ["O", 0.6198, 0.333, 0.7482], ["O", 0.0428, 0.2825, 0.7255], ["O", 0.7374, 0.6932, 0.2934], ["Ga", 0.9707, 0.8988, 0.4884], ["O", 0.2447, 0.5574, 0.9299], ["O", 0.3982, 0.3838, 0.9324], ["O", 0.1923, 0.9519, 0.9127], ["O", 0.4246, 0.0085, 0.2641], ["Ga", 0.8821, 0.4321, 0.2088], ["O", 0.2797, 0.8844, 0.3692], ["O", 0.4287, 0.3602, 0.5969], ["O", 0.1394, 0.7483, 0.8342], ["O", 0.2882, 0.7956, 0.5622], ["Ga", 0.997, 0.788, 0.1395], ["Si", 0.493, 0.0398, 0.6128], ["Si", 0.6414, 0.6293, 0.5536], ["Si", 0.2921, 0.6787, 0.6214], ["O", 0.0822, 0.4949, 0.7881], ["Si", 0.2141, 0.8665, 0.4798], ["O", 0.1356, 0.5791, 0.3869], ["O", 0.6412, 0.2424, 0.9543], ["O", 0.449, 0.5831, 0.0702], ["O", 0.2525, 0.5825, 0.16], ["Si", 0.3347, 0.2865, 0.8702], ["O", 0.9911, 0.3754, 0.9304], ["Si", 0.9232, 0.9518, 0.7367], ["Ga", 0.3849, 0.098, 0.1526], ["Si", 0.5674, 0.8462, 0.4597], ["O", 0.0955, 0.8086, 0.4545], ["O", 0.4885, 0.1184, 0.054], ["O", 0.1765, 0.1133, 0.7011], ["O", 0.3449, 0.6832, 0.7409], ["O", 0.79, 0.4844, 0.3101], ["O", 0.0896, 0.1984, 0.0927], ["Si", 0.8831, 0.5899, 0.6195], ["Ga", 0.5068, 0.265, 0.6905], ["O", 0.0394, 0.5724, 0.0463], ["O", 0.8142, 0.8963, 0.2535], ["O", 0.6919, 0.8636, 0.42], ["O", 0.3636, 0.0224, 0.6373], ["O", 0.6469, 0.0252, 0.9364], ["O", 0.574, 0.7431, 0.5423], ["Si", 0.0635, 0.1536, 0.7537], ["O", 0.5782, 0.5547, 0.6412], ["O", 0.5251, 0.9556, 0.5167], ["O", 0.6063, 0.4364, 0.0595], ["Si", 0.3888, 0.8882, 0.295], ["Ga", 0.4539, 0.5014, 0.5936], ["O", 0.1947, 0.3949, 0.0484], ["O", 0.9391, 0.6802, 0.6964], ["Ga", 0.2809, 0.6871, 0.8719], ["O", 0.0303, 0.4211, 0.2191], ["O", 0.8112, 0.3059, 0.1475], ["O", 0.1576, 0.4099, 0.5985], ["O", 0.2694, 0.1774, 0.5157], ["O", 0.9623, 0.0789, 0.7219], ["Ga", 0.1102, 0.4776, 0.9537], ["Ga", 0.3486, 0.6856, 0.1199], ["O", 0.635, 0.5656, 0.4372], ["Si", 0.2499, 0.0768, 0.5976], ["Ga", 0.1168, 0.5259, 0.5226], ["Ga", 0.7379, 0.3861, 0.0317], ["Ga", 0.1856, 0.1051, 0.9898], ["O", 0.0318, 0.6791, 0.2433], ["O", 0.01, 0.9247, 0.1956], ["O", 0.8923, 0.584, 0.8914], ["Si", 0.0964, 0.86, 0.902], ["Ga", 0.1462, 0.3153, 0.1666], ["O", 0.3491, 0.8215, 0.1826], ["O", 0.1629, 0.6367, 0.6271], ["Si", 0.6116, 0.1221, 0.015], ["O", 0.7686, 0.6422, 0.5814], ["O", 0.4863, 0.8211, 0.3564], ["O", 0.9872, 0.9004, 0.846], ["O", 0.2599, 0.0239, 0.0983], ["O", 0.876, 0.4726, 0.6797], ["Ga", 0.6951, 0.0354, 0.7973], ["Si", 0.6913, 0.5707, 0.3179], ["O", 0.9698, 0.8904, 0.6309], ["O", 0.8881, 0.7219, 0.0641], ["O", 0.3288, 0.7672, 0.9884], ["Si", 0.8138, 0.1681, 0.1273], ["O", 0.8925, 0.7789, 0.4161], ["O", 0.1805, 0.9811, 0.5349], ["Si", 0.9156, 0.9848, 0.2654], ["Si", 0.7814, 0.8064, 0.3433], ["O", 0.4218, 0.4128, 0.1745], ["O", 0.6895, 0.1282, 0.1247], ["O", 0.2876, 0.1998, 0.9545], ["O", 0.8805, 0.1053, 0.2212], ["O", 0.4206, 0.3208, 0.3679], ["O", 0.9683, 0.5784, 0.511]]}, "structure_after_r2scan": {"lattice_angstrom": [[12.228, 0.157, -0.213], [0.157, 12.046, 0.013], [-0.213, 0.013, 12.532]], "sites_fractional": [["O", 0.8764, 0.1632, 0.0066], ["O", 0.7295, 0.1641, 0.7842], ["O", 0.5608, 0.0007, 0.7219], ["Si", 0.1337, 0.3796, 0.7237], ["Si", 0.5327, 0.4855, 0.1456], ["Si", 0.6833, 0.2699, 0.8439], ["Ga", 0.8808, 0.4534, 0.8268], ["O", 0.5987, 0.5602, 0.2295], ["O", 0.3514, 0.5821, 0.5584], ["O", 0.7921, 0.9356, 0.7572], ["Si", 0.3629, 0.3379, 0.2664], ["Ga", 0.0078, 0.6841, 0.3925], ["O", 0.074, 0.1497, 0.8831], ["Si", 0.9001, 0.6121, 0.003], ["O", 0.7739, 0.3631, 0.8892], ["O", 0.1031, 0.8257, 0.035], ["Ga", 0.3414, 0.4665, 0.9929], ["O", 0.2356, 0.335, 0.7969], ["Ga", 0.0779, 0.6518, 0.7491], ["O", 0.314, 0.2341, 0.1955], ["O", 0.9532, 0.0098, 0.3948], ["Ga", 0.9937, 0.2411, 0.975], ["Ga", 0.3846, 0.2411, 0.5047], ["O", 0.4979, 0.1534, 0.5785], ["Ga", 0.1392, 0.5446, 0.2513], ["O", 0.4079, 0.1972, 0.7807], ["Ga", 0.2541, 0.8855, 0.0573], ["O", 0.8448, 0.5104, 0.0762], ["O", 0.2482, 0.4115, 0.2618], ["O", 0.6036, 0.3392, 0.7615], ["O", 0.0412, 0.2841, 0.7214], ["O", 0.7421, 0.7056, 0.2826], ["Ga", 0.9705, 0.9022, 0.492], ["O", 0.2549, 0.5646, 0.9138], ["O", 0.4131, 0.3695, 0.9141], ["O", 0.1929, 0.9544, 0.918], ["O", 0.4136, 0.0132, 0.2725], ["Ga", 0.8996, 0.4392, 0.201], ["O", 0.2668, 0.8853, 0.3614], ["O", 0.4228, 0.3514, 0.6048], ["O", 0.1443, 0.7555, 0.8372], ["O", 0.2927, 0.7915, 0.5481], ["Ga", 0.999, 0.7766, 0.1401], ["Si", 0.4839, 0.0217, 0.6211], ["Si", 0.649, 0.6223, 0.5428], ["Si", 0.2971, 0.6833, 0.6232], ["O", 0.0911, 0.497, 0.7862], ["Si", 0.2091, 0.8631, 0.4714], ["O", 0.1318, 0.5772, 0.3978], ["O", 0.6324, 0.2383, 0.9588], ["O", 0.4323, 0.561, 0.0817], ["O", 0.2203, 0.6286, 0.1689], ["Si", 0.3401, 0.2708, 0.8624], ["O", 0.9909, 0.3832, 0.9233], ["Si", 0.9171, 0.9538, 0.7373], ["Ga", 0.3833, 0.1004, 0.1559], ["Si", 0.5579, 0.8393, 0.4579], ["O", 0.0905, 0.8042, 0.4536], ["O", 0.4959, 0.1173, 0.0731], ["O", 0.1651, 0.1002, 0.7008], ["O", 0.3507, 0.703, 0.74], ["O", 0.8084, 0.4937, 0.2983], ["O", 0.1018, 0.2094, 0.0801], ["Si", 0.8855, 0.5945, 0.6267], ["Ga", 0.5063, 0.2539, 0.696], ["O", 0.0327, 0.5953, 0.0026], ["O", 0.8042, 0.9173, 0.2649], ["O", 0.6797, 0.8617, 0.4188], ["O", 0.354, 0.0092, 0.6415], ["O", 0.6404, 0.0179, 0.9447], ["O", 0.5682, 0.7314, 0.5353], ["Si", 0.057, 0.153, 0.7524], ["O", 0.5944, 0.533, 0.6187], ["O", 0.5108, 0.9454, 0.519], ["O", 0.6101, 0.4409, 0.0563], ["Si", 0.3784, 0.8894, 0.2948], ["Ga", 0.4604, 0.4911, 0.5964], ["O", 0.2101, 0.4096, 0.0385], ["O", 0.9423, 0.6812, 0.7077], ["Ga", 0.2911, 0.7014, 0.8685], ["O", 0.0481, 0.4222, 0.2063], ["O", 0.8223, 0.311, 0.1431], ["O", 0.1592, 0.4099, 0.6026], ["O", 0.2596, 0.1743, 0.5265], ["O", 0.9495, 0.085, 0.7249], ["Ga", 0.1134, 0.486, 0.9445], ["Ga", 0.3407, 0.6817, 0.1214], ["O", 0.6588, 0.5696, 0.4251], ["Si", 0.24, 0.0684, 0.6009], ["Ga", 0.1162, 0.5317, 0.5327], ["Ga", 0.7459, 0.3968, 0.0318], ["Ga", 0.1883, 0.1067, 0.9847], ["O", 0.0144, 0.6626, 0.2458], ["O", 0.006, 0.9082, 0.2104], ["O", 0.8463, 0.5862, 0.8876], ["Si", 0.0958, 0.8641, 0.9068], ["Ga", 0.17, 0.3223, 0.1529], ["O", 0.3473, 0.8246, 0.1812], ["O", 0.1679, 0.6443, 0.632], ["Si", 0.6136, 0.1188, 0.0231], ["O", 0.7698, 0.6495, 0.5871], ["O", 0.475, 0.8159, 0.3562], ["O", 0.9873, 0.9054, 0.8451], ["O", 0.2601, 0.0289, 0.0992], ["O", 0.877, 0.4737, 0.6832], ["Ga", 0.6829, 0.0215, 0.8073], ["Si", 0.7062, 0.5795, 0.3071], ["O", 0.9625, 0.8951, 0.6316], ["O", 0.8829, 0.7317, 0.0573], ["O", 0.3324, 0.7675, 0.9932], ["Si", 0.8264, 0.1712, 0.1238], ["O", 0.8864, 0.7852, 0.4189], ["O", 0.1726, 0.9767, 0.5304], ["Si", 0.919, 0.9864, 0.2708], ["Si", 0.7755, 0.8178, 0.3437], ["O", 0.4618, 0.3923, 0.2025], ["O", 0.704, 0.1273, 0.1231], ["O", 0.2971, 0.1943, 0.9544], ["O", 0.8992, 0.1086, 0.2158], ["O", 0.4118, 0.3059, 0.3818], ["O", 0.968, 0.5844, 0.5213]]}, "run_times": ["r²SCAN and HSE06 on the channel's crystal in our DFT code (8 atoms): 44 s on 16 vCPUs (Intel Xeon).", "melt, quench and vibrations of the glass with PET-MAD, 6 runs (121 atoms): 2,472 to 2,570 s each on 4 vCPUs (AMD EPYC).", "r²SCAN relaxation of the glass in our DFT code, 6 runs (121 atoms): 271 to 536 s each on 16 vCPUs (AMD EPYC, Intel Xeon).", "levels of the glass in our DFT code, once with HSE06 and twice with dielectric-dependent PBE0, 6 runs (121 atoms): 306 to 722 s each on 16 vCPUs (AMD EPYC).", "melt and quench of the insulator on the channel with PET-MAD, 10 runs (247 atoms): 637 to 1,507 s each on 16 vCPUs (AMD EPYC).", "r²SCAN relaxation of the stack in our DFT code, 10 runs (247 atoms): 247 to 859 s each on 16 vCPUs (AMD EPYC, Intel Xeon)."]}